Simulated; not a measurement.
{"formula": "MgCr2Ir3", "space_group": "P4/mmm", "property": "orbital make-up of the electronic states", "method": {"name": "r²SCAN, with Löwdin's projections of the states", "program": "our DFT code", "known_error": "In our tests on 61 crystals, our DFT code and VASP agreed within 0.05 eV on a centre and 1 point on a share nine times in ten, but another choice of orbitals often changes a share by 10 to 60% of itself, and typically moves a centre by 0.1 eV, or by 0.3 for an early metal's d and 0.7 for a metal's p."}, "notes": ["Our DFT code projects the states on free atoms' orbitals, made orthogonal by Löwdin's method, and our own script averages over energy, so counts and shares are approximate.", "A shell's centre is the mean energy of the middle 80% of its filled states, over all its element's atoms, and its marks are the means around their 10% and 90% points. Its count includes its share of the bonds, so a formally empty shell has one too.", "Energies are from the Fermi level, and states are counted down to −12 eV, or −17 for Cr 3d. A shell may have gaps between its marks, so its centre is a mean and needn't be a level. Weight in a distant band can pull a mark far out, and the centre too.", "Densities of states are of both spins, and are converged to about 5%, except beside narrow peaks and in dips. Those at the Fermi level are averaged over about 0.1 eV, so beside a steep edge they take in its tail.", "The rest of the states lies in shells that aren't named, such as most elements' outer s, or in no orbital, as between the atoms. Most metals' empty p shells aren't projected on, so their neighbours' counts and shares take in part of that weight.", "These states are calculated without spin–orbit coupling, which would split Ir 5d.", "The remaining notes are on the crystal's structure and ground state.", "r²SCAN puts the magnetic metals Cr, Fe and Co too low in energy beside many of their compounds, so one that has been made can seem unstable, most of all where that element is among its competing phases.", "r²SCAN can give a metal moments that are too large, or that the real one lacks, and can choose the wrong order."], "structure": {"cell": {"a": 2.784, "c": 10.894}, "sites": [["Mg", "1a", 0, 0, 0], ["Cr", "2g", 0, 0, 0.334], ["Ir", "1d", 0.5, 0.5, 0.5], ["Ir", "2h", 0.5, 0.5, 0.1793]], "relaxed_in": "r²SCAN", "starting_structure": "a calculated one from the Alexandria database"}, "values": {"filled_shells": {"Cr 3d": {"electrons_per_atom": 4.9, "centre_eV": -2.19, "lower_mark_eV": -4.9, "upper_mark_eV": -0.4}, "Ir 5d": {"electrons_per_atom": 8.1, "centre_eV": -3.01, "lower_mark_eV": -5.1, "upper_mark_eV": -0.8}}, "states_at_the_fermi_level_per_eV_per_atom": 0.68, "mean_states_per_eV_per_atom_in_ranges_from_the_fermi_level": {"−1.5 to 0 eV": 1.15, "−0.3 to 0 eV": 0.8, "0 to 0.3 eV": 0.69, "0 to 1.5 eV": 0.59}, "shares_at_the_fermi_level_percent": {"Ir 5d": 43, "Cr 3d": 36, "the rest": 21}, "states_at_the_fermi_level_per_eV_per_atom_of_its_element": {"Cr 3d": 0.74, "Ir 5d": 0.58}}, "ground_state": {"method": "r²SCAN", "program": "our DFT code", "energy_above_hull_meV_per_atom": 33, "magnetic_order": "antiferromagnetic"}, "notes_on_the_results": {"notes": ["Within 1.5 eV of the Fermi level the density of states, per eV and atom and averaged over about 0.1 eV, is highest (1.43) at −0.50 eV. Within 1.5 eV of the Fermi level it is lowest (0.44) at +0.45 eV."]}, "run_times": {"this_property": ["Our DFT code, r²SCAN single point with density of states (12 atoms, 9×9×9 k-mesh, 17×17×17 k-mesh for the density of states, spin-polarised): 81 s on 16 vCPUs (AMD EPYC)."]}}